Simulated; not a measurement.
{"property": "hyperfine couplings of a paramagnetic defect, as ESR and ENDOR would see them", "host": "monoclinic ZrO₂", "formula": "ZrO2", "defect": "vanadium (V, which isn't a vacancy) on a site of Zr", "symbol": "V_Zr", "charge": -1, "spin_S": "1", "method": "Every coupling is calculated by DFT, and not measured, in the plane-wave PAW program VASP 6.6.1 (a patched build), with the tensors as in Szász, Hornos, Marsman and Gali (Phys. Rev. B 88, 075202). Each is under its method's name: the screened hybrid HSE06; DD-PBE0, an unscreened hybrid with a share of 1/ε∞ = 0.206 of exact exchange (with ε∞ from r²SCAN in our DFT code); the meta-GGA r²SCAN; or the GGA PBEsol. With less exact exchange a trapped carrier tends to spread further. The cell has 144 sites, on r²SCAN's lattice from our DFT code, with the Γ point alone, a cutoff of 400 eV and the PAW files O, V_pv and Zr_sv_GW. The starting structure and the spin came from an earlier search over sites, shapes and spins, in r²SCAN and HSE06 in our DFT code. HSE06 relaxed it at that spin, aiming at forces under 0.05 eV/Å. Each method was then made self-consistent at that one structure and spin, from HSE06's orbitals. The contact term includes VASP's perturbative term for the core's polarisation at O and V, which VASP finds with a GGA's potential in every method. It leaves out the frozen core's polarisation at Zr. No zero-field splitting is given, since this method can't give one for spins on heavier atoms or on separate anions. The calculation is scalar-relativistic, with no spin–orbit coupling, and so has no g shift and no orbital term. It has no vibrations either. Nuclear spins, moments and abundances are from EasySpin's table, after Stone (IAEA INDC(NDS)-0658 and 0650). For V the quadrupole moment is from Stone's later table (INDC(NDS)-0833).", "lab_check": "For transition-metal guests' own nuclei, the method missed its check against 28 measured couplings: HSE06's median error in a coupling's size was 39%, with 8 within 30%. DD-PBE0's was 39%, r²SCAN's 51% and PBEsol's 48%. Even the 16 d³ and d⁵ ions of V to Fe, which have little orbital moment, were all too small in size in HSE06, by 30 to 57%. The 5 d⁷ and d⁸ ions of Co, Ni and Cu, whose orbital term is left out, were all too large, by 15 to 216%. For nuclei other than transition-metal guests' own, the method passed its check against 73 measured couplings of 45 centres: HSE06's median error in a coupling's size was 7%, with 65 within 30%. DD-PBE0's was 7%, r²SCAN's 10% and PBEsol's 19%. HSE06's median error in 16 measured quadrupole couplings' sizes was 8%, and 58 of 71 centres had the point group of their source's model. Signs weren't checked, and many of the measured values were read from abstracts or from others' tables. Another 8 measured centres have no finished calculation.", "known_error": "In tests in HSE06 on a few centres, the largest coupling of the atom with the most spin changed by up to 7% in a cell twice as large (5 centres, in SiC, AlN, Si₃N₄ and HfO₂), by up to 3% with a higher cutoff and finer grids (9 centres), and by under 1% when relaxed further (10). In the first two of those tests, weaker couplings changed by up to 11% and 6%. All of those were at the Γ point. For five more centres in smaller cells of InGaZnO₄, In₂O₃ and ZnO, three of them at a mean-value point, the higher cutoff and finer grids changed none by over 4%. In narrower gaps the spin reaches further, and the errors are larger: for Se⁺ in Si, in PBEsol, 512 sites on a mesh changed the nearest Si's coupling by about 20%, and a weaker one by over a factor of two. Each PAW file was tested on a few small radicals or free ions, against all-electron X2C in PySCF in the same functional, with the coupling's operator by our own code. Each isotope below has VASP's error in a for the worst test with s-like spin, and for the worst with pure p or d spin, whose a comes from polarisation alone, where there was such a test. Those errors are percentages of the all-electron HSE06 value, and a positive one lies on the side away from zero. With p or d spin, much of r²SCAN's and PBEsol's difference from HSE06 in a is this error in the core's treatment, so b and the atoms' spins compare the functionals more fairly. The field gradients weren't tested in that way. Quadrupole couplings of B, Zn, Ga, Ge and In may be somewhat off. Searching 47 defects again, with three times the random moves, found a state that was over 0.1 eV lower at 5 of their 154 stable charges (3%), all in oxides.", "definitions": "Couplings are for H = S·A·I, with the state's whole spin S, and include the sign of the isotope's magnetic moment. The isotropic part a is the contact term. The axial part b is half of the dipolar principal value of largest size, so an axial tensor has a + 2b along its axis and a − b across it. At g = 2, 28.0 MHz splits a line by 1 mT. Vzz is the electric field gradient's principal value of largest size, and η is |Vxx − Vyy|/|Vzz|. In the methods other than HSE06, b and Vzz are from the principal values whose axes lie nearest to HSE06's. An atom's spin is the net spin, in electrons, of all the space that is nearer to it than to any other atom, so a vacancy's is shared among its neighbours. The parts by angular momentum are those within its PAW sphere, which misses much of a diffuse orbital and can take in some of a neighbour's. Places are in Å from the defect's middle. They and the axes are in the Cartesian frame of the primitive cell below. A small v is a vacancy.", "notes": ["Spin lies in the d shell of V. Except in high-spin d⁵ and octahedral d³, the missing orbital term can change its couplings by up to a factor of three, or even their sign.", "A small a of Zr is rough, and wasn't used in finding the point group. The couplings were calculated with VASP's fine grid doubled. "], "structure_in_HSE06": {"in_words": "One V lies on a 7-fold site of Zr, with 7 O at 2.02 to 2.33 Å.", "atoms_as_element_x_y_z_spin": ["V 0.00 0.00 0.00 1.89", "O -1.67 1.10 -0.23 0.01", "O -0.76 -0.70 -1.77 0.01", "O -1.18 -1.47 0.81 0.02", "O 1.57 -1.11 -0.92 0.01", "O 0.68 1.47 1.47 0.01", "O 1.11 1.56 -1.16 0.01", "O 1.17 -1.07 1.71 0.00"]}, "spin_on_all_atoms_by_element": {"HSE06": {"O": 0.09, "V": 1.89, "Zr": 0.02}, "DD-PBE0": {"O": 0.09, "V": 1.89, "Zr": 0.02}, "r²SCAN": {"O": 0.09, "V": 1.87, "Zr": 0.04}, "PBEsol": {"O": 0.12, "V": 1.82, "Zr": 0.06}}, "isotopes": {"⁵¹V": {"I": "7/2", "γ/2π_MHz/T": 11.213, "Q_barn": -0.052, "natural_abundance_percent": 99.75, "tests_on_radicals": {"with pure d spin": {"all_electron_a_in_HSE06_MHz": -278, "VASP's_error_percent": {"HSE06": 1, "PBEsol": 5}}}}, "¹⁷O": {"I": "5/2", "γ/2π_MHz/T": -5.774, "Q_barn": -0.0256, "natural_abundance_percent": 0.038, "tests_on_radicals": {"with s-like spin": {"all_electron_a_in_HSE06_MHz": -275, "VASP's_error_percent": {"HSE06": 3, "r²SCAN": 15, "PBEsol": 6}}, "with pure p spin": {"all_electron_a_in_HSE06_MHz": -58.8, "VASP's_error_percent": {"HSE06": 5, "r²SCAN": 69, "PBEsol": 19}}, "VASP's_error_in_b_in_HSE06_percent": 2}}, "⁹¹Zr": {"I": "5/2", "γ/2π_MHz/T": -3.975, "Q_barn": -0.176, "natural_abundance_percent": 11.22, "tests_on_radicals": {"with pure d spin": {"all_electron_a_in_HSE06_MHz": 241, "VASP's_error_percent": {"HSE06": 16, "r²SCAN": 58}}, "with s-like spin": {"all_electron_a_in_HSE06_MHz": -255, "VASP's_error_percent": {"HSE06": -12, "r²SCAN": -9, "PBEsol": -10}}, "VASP's_error_in_b_in_HSE06_percent": 0}}}, "about_the_shells": "No symmetry was imposed on the runs. The approximate point group has those of the crystal's operations that keep the nearby atoms within 0.07 Å (0.2 Å in a flexible network, if its bonds match), and the main spins and their couplings within 15%, in HSE06 or on a mesh if one was run. Spins and tensors are averaged over it, since the supercell and its k-point often have less symmetry than the defect. Where they split like nuclei by more than that, the group found is too low. A shell is the nuclei of one element that lie about as far from the defect's middle and whose principal values match within about 5% of the largest, by symmetry or by chance. Its values are their mean, and its place, neighbours and axis are those of one of them. Only the defect's own atoms, those with the most spin and the most strongly coupled are given, and none that lies nearly as close to the defect's image in the next cell. The values are for one frozen structure, whose spin can be gathered on fewer atoms than ESR finds. A real centre that hops or tunnels between like distortions shows their average, and one on another of the host's sites may differ.", "approximate_point_group": "C1", "shells": [{"nucleus": "⁵¹V", "count": 1, "role": "the defect's own and the one with the most spin in HSE06", "place_Å": "0.00 0.00 0.00", "neighbours": "7 O at 2.02 to 2.33 Å", "spin_on_each_atom": {"HSE06": 1.893, "DD-PBE0": 1.885, "r²SCAN": 1.871, "PBEsol": 1.822}, "spin_in_its_sphere_in_HSE06": {"s": 0.01, "p": 0.013, "d": 1.838}, "isotropic_a_MHz": {"HSE06": -141, "DD-PBE0": -139, "PBEsol": -122}, "core's_part_of_a_in_HSE06_MHz": -241, "axial_b_MHz": {"HSE06": 22.3, "DD-PBE0": 22.4, "r²SCAN": 21.1, "PBEsol": 22.9}, "principal_values_in_HSE06_MHz": [-183, -145, -96.7], "quadrupole_coupling_eQVzz/h_MHz": {"HSE06": -6.04, "DD-PBE0": -6.02, "r²SCAN": -5.59, "PBEsol": -5.85}, "η_in_HSE06": 0.75}, {"nucleus": "¹⁷O", "count": 1, "place_Å": "-1.18 -1.47 0.81", "from_the_nearest_atom_with_the_most_spin_Å": 2.05, "neighbours": "2 Zr at 2.03 to 2.11 Å and 1 V at 2.05 Å", "spin_on_each_atom": {"HSE06": 0.024, "DD-PBE0": 0.025, "r²SCAN": 0.028, "PBEsol": 0.03}, "spin_in_its_sphere_in_HSE06": {"s": -0.001, "p": 0.003}, "isotropic_a_MHz": {"HSE06": 3.57, "DD-PBE0": 3.49, "r²SCAN": 0.95, "PBEsol": 4.36}, "core's_part_of_a_in_HSE06_MHz": 0.41, "axial_b_MHz": {"HSE06": 1.29, "DD-PBE0": 1.3, "r²SCAN": 1.14, "PBEsol": 1.45}, "principal_values_in_HSE06_MHz": [6.15, 3.53, 1.03], "quadrupole_coupling_eQVzz/h_MHz": {"HSE06": -1.97, "DD-PBE0": -1.96, "r²SCAN": -1.9, "PBEsol": -1.99}, "η_in_HSE06": 0.28}, {"nucleus": "¹⁷O", "count": 1, "place_Å": "1.57 -1.11 -0.92", "from_the_nearest_atom_with_the_most_spin_Å": 2.13, "neighbours": "1 V at 2.13 Å and 3 Zr at 2.13 to 2.24 Å", "spin_on_each_atom": {"HSE06": 0.011, "DD-PBE0": 0.012, "r²SCAN": 0.012, "PBEsol": 0.015}, "spin_in_its_sphere_in_HSE06": {"s": -0.001, "p": -0.003}, "isotropic_a_MHz": {"HSE06": 1.91, "DD-PBE0": 1.83, "r²SCAN": 0.53, "PBEsol": 2.14}, "core's_part_of_a_in_HSE06_MHz": -0.17, "axial_b_MHz": {"HSE06": -1.26, "DD-PBE0": -1.3, "r²SCAN": -1.37, "PBEsol": -1.56}, "principal_values_in_HSE06_MHz": [4.43, 1.93, -0.62], "quadrupole_coupling_eQVzz/h_MHz": {"HSE06": -0.97, "DD-PBE0": -1.02, "r²SCAN": -1.16, "PBEsol": -1.26}, "η_in_HSE06": 0.46}, {"nucleus": "¹⁷O", "count": 1, "place_Å": "0.68 1.47 1.47", "from_the_nearest_atom_with_the_most_spin_Å": 2.19, "neighbours": "3 Zr at 2.13 to 2.26 Å and 1 V at 2.19 Å", "spin_on_each_atom": {"HSE06": 0.013, "DD-PBE0": 0.014, "r²SCAN": 0.014, "PBEsol": 0.017}, "spin_in_its_sphere_in_HSE06": {"s": -0.001, "p": -0.002}, "isotropic_a_MHz": {"HSE06": 1.99, "DD-PBE0": 1.93, "r²SCAN": 0.57, "PBEsol": 2.53}, "core's_part_of_a_in_HSE06_MHz": -0.06, "axial_b_MHz": {"HSE06": 0.95, "DD-PBE0": 0.98, "r²SCAN": 1.04, "PBEsol": 1.25}, "principal_values_in_HSE06_MHz": [3.9, 1.79, 0.29], "axis_of_b_in_HSE06": "0.50 0.74 0.45", "quadrupole_coupling_eQVzz/h_MHz": {"HSE06": -1.0, "DD-PBE0": -1.01, "r²SCAN": -0.98, "PBEsol": -1.1}, "η_in_HSE06": 0.72}, {"nucleus": "¹⁷O", "count": 1, "place_Å": "-1.67 1.10 -0.23", "from_the_nearest_atom_with_the_most_spin_Å": 2.02, "neighbours": "1 V at 2.02 Å and 2 Zr at 2.03 to 2.13 Å", "spin_on_each_atom": {"HSE06": 0.013, "DD-PBE0": 0.013, "r²SCAN": 0.012, "PBEsol": 0.014}, "spin_in_its_sphere_in_HSE06": {"p": -0.004}, "isotropic_a_MHz": {"HSE06": 1.11, "DD-PBE0": 1.06, "r²SCAN": -0.15, "PBEsol": 2.05}, "core's_part_of_a_in_HSE06_MHz": -0.19, "axial_b_MHz": {"HSE06": -1.15, "DD-PBE0": -1.16, "r²SCAN": -1.15, "PBEsol": -1.23}, "principal_values_in_HSE06_MHz": [3.07, 1.47, -1.19], "axis_of_b_in_HSE06": "0.48 0.87 0.09", "quadrupole_coupling_eQVzz/h_MHz": {"HSE06": -1.28, "DD-PBE0": -1.27, "r²SCAN": -1.18, "PBEsol": -1.23}, "η_in_HSE06": 0.87}, {"nucleus": "⁹¹Zr", "count": 1, "place_Å": "2.66 0.43 -2.12", "from_the_nearest_atom_with_the_most_spin_Å": 3.42, "neighbours": "7 O at 2.08 to 2.27 Å", "spin_on_each_atom": {"HSE06": 0.002, "DD-PBE0": 0.002, "r²SCAN": 0.003, "PBEsol": 0.004}, "spin_in_its_sphere_in_HSE06": {"s": 0.001, "d": 0.001}, "isotropic_a_MHz": {"HSE06": -2.31, "DD-PBE0": -2.34, "r²SCAN": -2.25, "PBEsol": -3.39}, "axial_b_MHz": {"HSE06": -0.28, "DD-PBE0": -0.28, "r²SCAN": -0.26, "PBEsol": -0.29}, "principal_values_in_HSE06_MHz": [-2.86, -2.16, -1.91], "axis_of_b_in_HSE06": "0.75 0.18 -0.63", "quadrupole_coupling_eQVzz/h_MHz": {"HSE06": -17.8, "DD-PBE0": -17.8, "r²SCAN": -17.7, "PBEsol": -17.7}, "η_in_HSE06": 0.19}, {"nucleus": "¹⁷O", "count": 1, "place_Å": "1.17 -1.07 1.71", "from_the_nearest_atom_with_the_most_spin_Å": 2.33, "neighbours": "3 Zr at 2.13 to 2.21 Å and 1 V at 2.33 Å", "spin_on_each_atom": {"HSE06": 0.0, "DD-PBE0": 0.0, "r²SCAN": -0.002, "PBEsol": -0.001}, "spin_in_its_sphere_in_HSE06": {"p": -0.007}, "isotropic_a_MHz": {"HSE06": 1.28, "DD-PBE0": 1.21, "r²SCAN": 0.8, "PBEsol": 1.41}, "core's_part_of_a_in_HSE06_MHz": -0.57, "axial_b_MHz": {"HSE06": 0.76, "DD-PBE0": 0.81, "r²SCAN": 0.98, "PBEsol": 1.19}, "principal_values_in_HSE06_MHz": [2.81, 0.79, 0.24], "axis_of_b_in_HSE06": "0.41 -0.47 0.78", "quadrupole_coupling_eQVzz/h_MHz": {"HSE06": -0.49, "DD-PBE0": -0.48, "r²SCAN": -0.46, "PBEsol": -0.56}, "η_in_HSE06": 0.42}, {"nucleus": "¹⁷O", "count": 1, "place_Å": "-0.76 -0.70 -1.77", "from_the_nearest_atom_with_the_most_spin_Å": 2.05, "neighbours": "2 Zr at 2.03 to 2.05 Å and 1 V at 2.05 Å", "spin_on_each_atom": {"HSE06": 0.007, "DD-PBE0": 0.007, "r²SCAN": 0.006, "PBEsol": 0.006}, "spin_in_its_sphere_in_HSE06": {"p": -0.006}, "isotropic_a_MHz": {"HSE06": 0.75, "DD-PBE0": 0.64, "r²SCAN": -0.43, "PBEsol": 0.99}, "core's_part_of_a_in_HSE06_MHz": -0.45, "axial_b_MHz": {"HSE06": 1.02, "DD-PBE0": 1.01, "r²SCAN": 0.95, "PBEsol": 1.05}, "principal_values_in_HSE06_MHz": [2.8, -1.19, 0.65], "quadrupole_coupling_eQVzz/h_MHz": {"HSE06": -1.03, "DD-PBE0": -1.05, "r²SCAN": -1.04, "PBEsol": -1.21}, "η_in_HSE06": 1.0}], "agreement_between_methods": {"about": "Each is against HSE06. The overlap is 1 − Σ|s − s′|/Σ(|s| + |s′|) over all atoms, and is 1 where their spins are the same. The counts and the mean are over the shells above that have a principal value of 5 MHz or more in HSE06, and the mean is of the changes' sizes, in the principal value whose axis lies nearest to that of HSE06's largest. DD-PBE0 has nearly HSE06's share of exact exchange in this host, so their agreement is little test.", "DD-PBE0": {"overlap_of_the_atoms'_spins": 1.0, "shells_with_the_same_sign_of_a": "2 of 2", "same_strongest_shell": true, "mean_change_in_the_largest_principal_value_percent": 1}, "r²SCAN": {"overlap_of_the_atoms'_spins": 0.99, "shells_with_the_same_sign_of_a": "2 of 2", "same_strongest_shell": true, "mean_change_in_the_largest_principal_value_percent": 33}, "PBEsol": {"overlap_of_the_atoms'_spins": 0.96, "shells_with_the_same_sign_of_a": "2 of 2", "same_strongest_shell": true, "mean_change_in_the_largest_principal_value_percent": 14}}, "host_crystal": {"space_group": "P2_1/c", "primitive_cell_Å": ["5.1534 0.0000 -0.0098", "0.0000 5.2249 0.0000", "-0.8617 0.0000 5.2606"], "supercell_matrix": [[-1, -2, -1], [1, -2, 1], [-2, 1, 1]], "nearest_image_Å": 12.5}, "run_times": ["a rough start in PBEsol or PBEsol+U, an HSE06 relaxation, and the couplings in HSE06 and then in the three other methods, in VASP (144 atoms): 10,919 s on 16 vCPUs (Intel Xeon)."]}